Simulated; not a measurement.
{"formula": "RbNaPdAs", "space_group": "P2_1/m", "property": "relaxed structure and formation energy", "method": {"name": "r²SCAN+rVV10", "program": "dft"}, "notes": ["In our tests the cohesive energies of 22 transition metals missed by 0.4 eV per atom on average, and a compound carries its elements' errors in proportion.", "The states at the Fermi level are averaged over about 0.1 eV.", "Our list of phases has no other structure of this formula, so none was compared."], "structure": {"cell": {"a": 5.688, "b": 5.549, "c": 6.968, "beta": 108.72}, "sites": [["Rb", "2e", 0.4293, 0.25, 0.827], ["Na", "2e", 0.7992, 0.25, 0.5363], ["Pd", "2a", 0, 0, 0], ["As", "2e", 0.1848, 0.25, 0.2971]], "relaxed_in": "r²SCAN+rVV10", "before_relaxation": {"source": "a calculated one from the Open Quantum Materials Database", "space_group": "P2_1/m", "cell": {"a": 6.059, "b": 5.67, "c": 6.432, "beta": 104.35}, "sites": [["Rb", "2e", 0.4588, 0.25, 0.8276], ["Na", "2e", 0.8455, 0.25, 0.5268], ["Pd", "2a", 0, 0, 0], ["As", "2e", 0.2181, 0.25, 0.2893]]}}, "values": {"formation_energy_eV_per_atom": -0.431, "energy_above_hull_meV_per_atom": 71, "cohesive_energy_eV_per_atom": 2.8, "band_gap_eV": 0.0, "states_at_fermi_level_per_eV_per_atom": 0.44, "unenhanced_sommerfeld_coefficient_mJ_per_K2_per_mol_of_atoms": 1.04, "density_g_per_cm3": 4.62, "volume_Å3_per_atom": 26.04, "magnetic_order": "antiferromagnetic", "kind_of_order_is_decided_in_this_method": true, "net_moment_μB_per_formula_unit": 0.0, "dimensions_of_bonding": 3, "is_polar": false, "nearest_neighbours_Å": {"Pd–As": 2.43, "Na–As": 3.0, "Rb–Pd": 3.35}, "neighbours": {"Rb": "4 Pd (2 at 3.35 and 2 at 3.38 Å), 4 Na (1 at 3.36, 1 at 3.51 and 2 at 3.70 Å), 3 As (1 at 3.50 and 2 at 3.81 Å) and 2 Rb at 3.59 Å [1 more As at 3.95 Å]", "Na": "4 As (2 at 3.00, 1 at 3.15 and 1 at 3.35 Å), 4 Rb (1 at 3.36, 1 at 3.51 and 2 at 3.70 Å) and 2 Pd at 3.36 Å", "Pd": "2 As at 2.43 Å (180° apart), 2 Pd at 2.77 Å, 4 Rb (2 at 3.35 and 2 at 3.38 Å) and 2 Na at 3.36 Å", "As": "2 Pd at 2.43 Å (70° apart), 4 Na (2 at 3.00, 1 at 3.15 and 1 at 3.35 Å) and 3 Rb (1 at 3.50 and 2 at 3.81 Å)"}, "shortest_distances_of_other_pairs_Å": {"Na–Na": 3.73}, "lowest_mixture_of_other_formulas": [{"formula": "Na2Pd3As", "space_group": "R-3m", "share_of_atoms": 0.409, "formation_energy_eV_per_atom": -0.458, "structure_is_from": "OQMD"}, {"formula": "Rb2NaAs", "space_group": "P6_3/mmc", "share_of_atoms": 0.318, "formation_energy_eV_per_atom": -0.477, "structure_is_by_analogy": true}, {"formula": "Rb2PdAs2", "space_group": "Cmcm", "share_of_atoms": 0.227, "formation_energy_eV_per_atom": -0.61, "structure_is_from": "the Materials Project"}, {"formula": "Na3As", "space_group": "P6_3/mmc", "share_of_atoms": 0.045, "formation_energy_eV_per_atom": -0.544, "structure_is_from": "the Materials Project"}], "energy_above_that_mixture_meV_per_atom": 71}, "notes_on_the_results": {"notes": ["DFT reaches this structure both by itself and after a learned potential has taken the relaxation's first steps. No distortion of lower symmetry was looked for, except any that an order of spins or orbitals brings, so the crystal may be unstable against one.", "The hull is built from a list of measured and predicted phases of these elements, in the same method. Most of those were relaxed by a learned potential and then loosely by DFT, which in a few left the potential's cell as it was. Unlike the crystal, the competing phases and elements weren't searched for opposed orders of spins that no one atom holds, which could lower some of them.", "Through its 4 As, Na shares edges with 4 Na, and corners with 4 Na (Na–As–Na 122 to 135°). That count leaves out Rb and Pd.", "The formation energy is relative to bcc Rb, bcc Na, fcc Pd (ferromagnetic in r²SCAN+rVV10, unlike the real metal; the moments lower that metal by about 10 meV per Pd atom) and grey As.", "Each spin is spread over several atoms or lies between them. The spin density's absolute value adds up to 0.40 μB per formula unit, and the moments within atomic spheres, without their signs, to 0.21. The state that counts as parallel spins has a net moment of 0.32 μB per formula unit. DFT often gives a metal weak moments that the real one lacks, so this one's may not be real."], "on_the_method": {"known_error": "On compounds with a large volume per atom in our tests, it missed measured formation enthalpies by 0.06 eV per atom and volumes by 1.7% on average. Its competing phases and elements may have used any of our builds. Put on one zero, their energies agreed within 0.13 meV per atom in nine of ten, but about one magnetic run in fifty ended in another state."}}, "run_times": {"relaxation_and_ground_state": ["The learned potential PET-MAD, first guess at the structure, which DFT may not use (8 atoms): 10 s on 4 vCPUs (AMD EPYC).", "r²SCAN+rVV10 single point, 3 runs (8 atoms): from 14 s (160 k-points, light settings) to 24 s (48 k-points, spin-polarised) on 4 vCPUs (Intel Xeon), summing to 61 s.", "r²SCAN+rVV10 single point, 11 runs: from 7 s (8 atoms, 160 k-points, spin-polarised, light settings) to 27 s (16 atoms, 80 k-points, spin-polarised, light settings) on 16 vCPUs, summing to 2.4 min.", "r²SCAN+rVV10 relaxation, 4 runs (8 atoms, spin-polarised): from 14 s (72 k-points, 4 steps) to 35 s (180 k-points, 8 steps) on 16 vCPUs (Intel Xeon), summing to 86 s.", "r²SCAN+rVV10 single point, 20 runs (spin-polarised): from 25 s (8 atoms, 72 k-points, light settings) to 8.0 min (16 atoms, 240 k-points) on 4 vCPUs (Intel Xeon), summing to 39 min.", "r²SCAN+rVV10 single point with band energies (16 atoms, 240 k-points, bands at 180 k-points, spin-polarised): 39 s on 16 vCPUs (Intel Xeon).", "Together these used 3.9 vCPU-hours."]}}